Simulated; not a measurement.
{"formula": "Mn7Si3O14", "space_group": "P2_1", "property": "refractive index and optical absorption", "method": {"name": "r²SCAN+U by independent particles, moved to HSE06's gap, without excitons, local fields, phonons or spin–orbit coupling", "program": "dft", "known_error": "We have no test on magnets, and in our tests on 54 other crystals with direct gaps over 1.2 eV, it missed the refractive index measured below the gap by 3% on average."}, "notes": ["The onsets share the error of HSE06's gap. In our tests on 44 magnetic insulators of 3d metals, HSE06 missed the measured gap, mostly an edge of absorption, by 0.7 eV on average, and was usually too wide.", "The remaining notes are on the crystal's structure and ground state.", "In our tests on oxides of divalent Mn or Ni, the gap in r²SCAN with a U was mostly too narrow, by up to 1.8 eV.", "r²SCAN+U can choose the wrong magnetic order, or give one to a crystal that really has none."], "caution": "Some of these results are doubtful; see the notes after them.", "structure": {"cell": {"a": 10.504, "b": 4.86, "c": 11.161, "beta": 105.03}, "sites": [["Mn", "2a", 0.0699, 0.0159, 0.1342], ["Mn", "2a", 0.0811, 0.4518, 0.4273], ["Mn", "2a", 0.1722, 0.4698, 0.6988], ["Mn", "2a", 0.2564, 0.4878, 0.991], ["Mn", "2a", 0.3299, 0.5, 0.2937], ["Mn", "2a", 0.4112, 0.5219, 0.5924], ["Mn", "2a", 0.4246, 0.9541, 0.8444], ["Si", "2a", 0.1134, 0.0528, 0.8435], ["Si", "2a", 0.2685, 0.0671, 0.4343], ["Si", "2a", 0.3833, 0.9121, 0.1399], ["O", "2a", 0.023, 0.1827, 0.7128], ["O", "2a", 0.0591, 0.6516, 0.5617], ["O", "2a", 0.0726, 0.2026, 0.9598], ["O", "2a", 0.1109, 0.7224, 0.8514], ["O", "2a", 0.1636, 0.2159, 0.312], ["O", "2a", 0.2202, 0.2298, 0.5434], ["O", "2a", 0.2375, 0.7787, 0.1393], ["O", "2a", 0.2553, 0.2026, 0.8433], ["O", "2a", 0.2714, 0.7374, 0.4317], ["O", "2a", 0.3208, 0.6837, 0.7189], ["O", "2a", 0.3795, 0.2454, 0.1443], ["O", "2a", 0.4128, 0.2023, 0.4367], ["O", "2a", 0.417, 0.7789, 0.0178], ["O", "2a", 0.4823, 0.7613, 0.2601]], "relaxed_in": "r²SCAN+U (U = 1.7 eV on Mn)", "starting_structure": "a calculated one from the Materials Project"}, "values": {"refractive_index_at_long_wavelengths": 1.93, "electronic_permittivity": 3.72, "refractive_index_at_589_nm": 2.08, "refractive_index_at_589_nm_by_polarisation": {"at 5° from c": 2.02, "along b": 2.06, "nearly perpendicular to the bc plane": 2.14}, "birefringence_at_long_wavelengths": 0.047, "birefringence_at_589_nm": 0.121, "abbe_number": null, "onset_of_direct_absorption_at_1_per_μm_eV": 2.35, "onset_above_band_gap_eV": 0.08, "onset_of_direct_absorption_at_10_per_μm_eV": 2.96, "direct_absorption_at_589_nm_per_μm": 0, "efficiency_of_an_ideal_solar_cell_0.5_μm_thick_by_direct_absorption_percent": 15.6}, "ground_state": {"method": "r²SCAN+U", "program": "dft", "energy_above_hull_meV_per_atom": 52, "magnetic_order": "antiferromagnetic"}, "notes_on_the_results": {"notes": ["Every transition is moved up by 1.25 eV, which makes the least direct gap 2.28 eV, as in HSE06. That is also its band gap, to within 0.02 eV.", "The transition across r²SCAN+U's least direct gap is forbidden or nearly so: its Kane energy 2|p|²/m is under 0.01 eV. No transition at that point up to 3.0 eV higher has a mean Kane energy of 1 eV.", "Some polarisation reaches 1 per μm at 2.30 eV, and at 2.45 eV all of them do, a spread of 0.15 eV. The first polarisation lies at 3° from a and the last along c, 72° apart.", "Up to 9 eV, the mean ε₂, smoothed by 0.1 eV, has a peak of 2.1 at 3.0 eV.", "The mean index rises by 0.0026 from 656 to 486 nm, for an Abbe number of 406.9, which doesn't count, since the crystal absorbs at or near those wavelengths.", "Sunlight (AM1.5G) offers 9.4 mA/cm² above the band gap of 2.27 eV, of which a film 500 nm thick on a mirror, with no reflection at its front, absorbs 8.6. With only the radiative loss of a perfect absorber with that gap, a film's efficiency would be 15.6%. That is as uncertain as the absorption near the edge.", "The shift exceeds the gap that it corrects, so the strength of the absorption near the edge is uncertain. Where that absorption is strong, the index is uncertain too, even at long wavelengths. In a magnet one shift for all transitions is crude, and those within an ion's own shell, which colour many such crystals, are missing."]}, "run_times": {"this_property": ["HSE06 single point with band energies (96 atoms, 6 k-points, bands at 3 k-points, spin-polarised): 8.7 min on 32 vCPUs (Intel Xeon).", "r²SCAN+U single point with independent-particle optics (96 atoms, 48 k-points, 24-point k-mesh for the optics, 793 bands, k·p interpolation between the k-points, spin-polarised): 17 min on 32 vCPUs (Intel Xeon).", "r²SCAN+U single point with independent-particle optics (96 atoms, 48 k-points, 1 k-point for the optics, 257 empty bands, spin-polarised): 26 min on 32 vCPUs (Intel Xeon).", "Together these used 28 vCPU-hours."]}}